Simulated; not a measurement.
{"formula": "V6GeP", "space_group": "Pm-3", "property": "relaxed structure and formation energy", "method": {"name": "r²SCAN", "program": "dft", "known_error": "On alloys and other crystals with few anions or none in our tests, it missed measured formation enthalpies by 0.05 eV per atom and volumes by 1.5% on average. Its competing phases and elements may have used any of our builds. Put on one zero, their energies agreed within 0.13 meV per atom in nine of ten, but about one magnetic run in fifty ended in another state."}, "notes": ["A learned potential took the relaxation's first steps, and DFT finished it. No distortion of lower symmetry was looked for, except any that an order of spins or orbitals brings, so the crystal may be unstable against one.", "The hull is built from a list of measured and predicted phases of these elements, in the same method. Most of those were relaxed by a learned potential and then loosely by DFT, which in a few left the potential's cell as it was.", "In our tests the cohesive energies of 22 transition metals missed by 0.4 eV per atom on average, and a compound carries its elements' errors in proportion.", "The states at the Fermi level are averaged over about 0.1 eV.", "The formation energy is relative to bcc V, diamond Ge and black P (measured enthalpies usually start from red P or else from white P, which lies higher).", "Our list of phases has no other structure of this formula, so none was compared."], "values": {"formation_energy_eV_per_atom": -0.547, "energy_above_hull_meV_per_atom": 13, "cohesive_energy_eV_per_atom": 4.96, "band_gap_eV": 0.0, "states_at_fermi_level_per_eV_per_atom": 0.95, "unenhanced_sommerfeld_coefficient_mJ_per_K2_per_mol_of_atoms": 2.24, "density_g_per_cm3": 6.68, "volume_Å3_per_atom": 12.72, "magnetic_order": "none", "dimensions_of_bonding": 3, "is_polar": false, "nearest_neighbours_Å": {"V–V": 2.26, "V–P": 2.59, "V–Ge": 2.63}, "neighbours": {"V": "10 V (1 at 2.26, 1 at 2.40 and 8 at 2.86 Å), 2 P at 2.59 Å and 2 Ge at 2.63 Å", "Ge": "12 V at 2.63 Å [icosahedron]", "P": "12 V at 2.59 Å [distorted PV₁₂ icosahedron]"}, "lowest_mixture_of_other_formulas": [{"formula": "V3Ge", "space_group": "Pm-3n", "share_of_atoms": 0.5, "formation_energy_eV_per_atom": -0.384, "structure_is_from": "the Materials Project"}, {"formula": "V3P", "space_group": "P4_2/n", "share_of_atoms": 0.5, "formation_energy_eV_per_atom": -0.735, "structure_is_from": "the Materials Project"}], "energy_above_that_mixture_meV_per_atom": 13}, "structure": {"cell": {"a": 4.668}, "sites": [["V", "6f", 0.2575, 0, 0.5], ["Ge", "1a", 0, 0, 0], ["P", "1b", 0.5, 0.5, 0.5]], "relaxed_in": "r²SCAN", "before_relaxation": {"source": "a calculated one, made by putting other elements into a structure from the Materials Project or the Crystallography Open Database and relaxing it with the learned potential PET-OMat", "space_group": "Pm-3", "cell": {"a": 4.696}, "sites": [["V", "6f", 0.2574, 0, 0.5], ["Ge", "1a", 0, 0, 0], ["P", "1b", 0.5, 0.5, 0.5]]}}, "notes_on_the_results": {"notes": ["No lower state came from starting with parallel or opposed spins."]}, "run_times": {"relaxation_and_ground_state": ["The learned potential PET-OMat, first guess at the structure, which DFT may not use (8 atoms): 8 s on 4 vCPUs (AMD EPYC).", "r²SCAN single point, 8 runs (8 atoms): from 7 s (432 k-points, light settings) to 23 s (432 k-points, spin-polarised, light settings) on 4 vCPUs (AMD EPYC), summing to 98 s.", "r²SCAN single point, 3 runs (16 atoms, spin-polarised, light settings): from 9 s (6×6×6 k-mesh) to 13 s (216 k-points) on 16 vCPUs (AMD EPYC), summing to 32 s.", "r²SCAN relaxation (8 atoms, 432 k-points, 4 steps): 10 s on 4 vCPUs (AMD EPYC).", "r²SCAN single point with band energies (8 atoms, 432 k-points, bands at 121 k-points): 12 s on 4 vCPUs (AMD EPYC).", "Together these used 17 vCPU-minutes."]}}